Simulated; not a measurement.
{"formula": "KAgCrCl6", "space_group": "C2", "property": "a calculation that gave no result", "of": {"calculation": "a fit to the energies of spin orders", "settings": {"transition": "Néel"}}, "method": {"name": "a fit to the energies of spin orders, for the crystal as relaxed in r²SCAN+U+rVV10 (U = 1 eV on Cr)", "program": "The DFT code for the ground state"}, "notes": ["The remaining notes are on the crystal's structure and ground state.", "r²SCAN+U+rVV10 can choose the wrong magnetic order, or give one to a crystal that really has none."], "caution": "The crystal's structure or ground state is in some doubt; see the notes after the results.", "structure": {"cell": {"a": 6.685, "b": 10.792, "c": 6.646, "beta": 92.89}, "sites": [["K", "2a", 0, 0, 0], ["Ag", "2b", 0, 0.6802, 0.5], ["Cr", "2b", 0, 0.3428, 0.5], ["Cl", "4c", 0.1251, 0.506, 0.7143], ["Cl", "4c", 0.1492, 0.203, 0.7238], ["Cl", "4c", 0.205, 0.8403, 0.6847]], "relaxed_in": "r²SCAN+U+rVV10 (U = 1 eV on Cr)", "starting_structure": "a calculated one from the Alexandria database"}, "ground_state": {"method": "r²SCAN+U+rVV10", "program": "dft", "energy_above_hull_meV_per_atom": 59, "magnetic_order": "antiferromagnetic"}, "notes_on_the_results": {"notes": ["The calculation in r²SCAN+U+rVV10 (U = 1 eV on Cr) gave no ordering temperature. The couplings were to be fitted to the energies of collinear orders. 12 runs were made, in cells of up to 72 atoms, of which 7 are left out, for moments that changed their sizes or directions. The k-meshes have 12 to 24 points. That leaves too few to fix the couplings, so there are no values. Spins that turn over or change size with their order don't follow a Heisenberg model.", "The remaining notes are on the crystal's structure and ground state.", "The crystal's relaxation began in space group P312 with 9 atoms in the primitive cell, and didn't keep that symmetry.", "Against the structure on which the magnetic orders were first compared, the lowest one's relaxation strains the crystal by up to 4.8% and shifts atoms by up to 0.17 Å.", "The crystal has moments on Ag, which has no U, and in our tests on such compounds the gap in r²SCAN+U+rVV10 was typically a third of HSE06's."]}, "run_times": {"this_calculation": ["r²SCAN+U+rVV10 single point, 12 runs (spin-polarised): from 37 s (36 atoms, 24 k-points) to 3.7 min (72 atoms, 12 k-points) on 16 vCPUs (Intel Xeon), summing to 16 min."]}}